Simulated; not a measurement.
{"formula": "La2NiPt3As4", "space_group": "P-4m2", "property": "electric field gradients and quadrupole couplings", "method": {"name": "r²SCAN", "program": "our DFT code", "known_error": "In our tests on 74 crystals, 83 quadrupole couplings of various elements lay typically 10% from the measured ones, and within 25% four times in five, though small ones can be far off."}, "notes": ["The gradients are for atoms at rest. Vzz is the tensor's principal value of largest size. A coupling is the size of eQVzz/h, for the isotope's tabulated quadrupole moment Q (Stone, IAEA, INDC(NDS)-0833, 2021). A site's number counts its element's sites in the structure's order.", "Spin–orbit coupling is left out, which can move the gradients at and beside Pt. In our tests it moved some heavy elements' by next to nothing, and Bi's in Bi₂Se₃ by over half.", "The gradient at Ni is less sure than the known error says. In our repeats of gradients over 0.3 × 10²¹ V/m² that passed our other checks, our DFT code's and VASP's sizes differed by over a quarter at 17 of 48 sites of Ni and 12 of 44 of Ir, against 4% of all others."], "caution": "Some of these results are doubtful; see the notes after them.", "values": {"sites": {"La": {"Vzz_1e21_V_per_m2": 1.15, "asymmetry": 0.12, "isotope": "139La", "quadrupole_coupling_size_MHz": 5.73, "highest_NQR_line_MHz": 1.23}, "Ni": {"Vzz_1e21_V_per_m2": 0.51, "asymmetry": 0.0, "isotope": "61Ni", "quadrupole_coupling_size_MHz": 1.99, "highest_NQR_line_MHz": 0.997}, "Pt1": {"Vzz_1e21_V_per_m2": null}, "Pt2": {"Vzz_1e21_V_per_m2": null}, "As1": {"Vzz_1e21_V_per_m2": -6.74, "asymmetry": 0.0, "Vzz_axis": "along c", "isotope": "75As", "quadrupole_coupling_size_MHz": 50.7, "highest_NQR_line_MHz": 25.4}, "As2": {"Vzz_1e21_V_per_m2": -6.93, "asymmetry": 0.0, "Vzz_axis": "along c", "isotope": "75As", "quadrupole_coupling_size_MHz": 52.1, "highest_NQR_line_MHz": 26.1}, "As3": {"Vzz_1e21_V_per_m2": -4.2, "asymmetry": 0.18, "Vzz_axis": "at right angles to c", "isotope": "75As", "quadrupole_coupling_size_MHz": 31.6, "highest_NQR_line_MHz": 15.9}}}, "structure": {"cell": {"a": 4.436, "c": 9.785}, "sites": [["La", "2g", 0, 0.5, 0.2449], ["Ni", "1a", 0, 0, 0], ["Pt", "1b", 0.5, 0.5, 0], ["Pt", "2g", 0, 0.5, 0.6202], ["As", "1c", 0.5, 0.5, 0.5], ["As", "1d", 0, 0, 0.5], ["As", "2g", 0, 0.5, 0.876]], "relaxed_in": "r²SCAN", "starting_structure": "a calculated one from the Alexandria database"}, "ground_state": {"method": "r²SCAN", "program": "our DFT code", "energy_above_hull_meV_per_atom": 75, "magnetic_order": "none"}, "notes_on_the_results": {"notes": ["In 10²¹ V/m², Vzz comes out as −3.45 (asymmetry 0.00) at Pt1 and −4.95 (asymmetry 0.31) at Pt2. That isn't given as a value, since it's what is left of large parts that cancel, on which our codes have disagreed.", "By Löwdin's projections, As1's p orbital along the axis of Vzz holds 1.26 electrons, and the two across it 1.13 each on average; As2's p orbital along the axis of Vzz holds 1.26 electrons, and the two across it 1.13 each on average; As3's p orbital along the axis of Vzz holds 1.30 electrons, and the two across it 1.23 each on average. These counts move charge from anions to cations, so they compare only between sites with like neighbours, and to about 0.03 electron. In our tests an imbalance of under 0.2 electron followed the gradient poorly.", "At La and Ni, a coarser mesh of k-points may change the gradient by up to a quarter, or by 0.04 × 10²¹ V/m² where it is small."]}, "run_times": {"this_property": ["Our DFT code, r²SCAN single point with electric field gradients (10 atoms, 2,028 k-points): 41 s on 16 vCPUs (AMD EPYC).", "Our DFT code, r²SCAN single point with electric field gradients (10 atoms, 968 k-points): 70 s on 4 vCPUs (AMD EPYC).", "Our DFT code, r²SCAN single point (10 atoms, 486 k-points): 59 s on 4 vCPUs (AMD EPYC).", "Together these used 20 vCPU-minutes."]}}